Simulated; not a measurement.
{"formula": "SbI3Br2Cl6", "space_group": "P-1", "property": "electric field gradients and quadrupole couplings", "method": {"name": "r²SCAN+rVV10", "program": "dft", "known_error": "In our tests on 74 crystals, 83 quadrupole couplings of various elements lay typically 10% from the measured ones, and within 25% four times in five, though small ones can be far off."}, "notes": ["The gradients are for atoms at rest. Vzz is the tensor's principal value of largest size. A coupling is the size of eQVzz/h, for the isotope's tabulated quadrupole moment Q (Stone, IAEA, INDC(NDS)-0833, 2021). A site's number counts its element's sites in the structure's order.", "Spin–orbit coupling is left out, which can move the gradients at and beside Sb and I. In our tests it moved some heavy elements' by next to nothing, and Bi's in Bi₂Se₃ by over half."], "caution": "Some of these results are doubtful; see the notes after them.", "structure": {"cell": {"a": 7.147, "b": 7.251, "c": 7.714, "alpha": 88.02, "beta": 96.68, "gamma": 98.41}, "sites": [["Sb", "1a", 0, 0, 0], ["I", "1g", 0, 0.5, 0.5], ["I", "2i", 0.3346, 0.7312, 0.6709], ["Br", "2i", 0.489, 0.2491, 0.5933], ["Cl", "2i", 0.098, 0.0237, 0.3017], ["Cl", "2i", 0.1539, 0.7212, 0.994], ["Cl", "2i", 0.2881, 0.1945, 0.9431]], "relaxed_in": "r²SCAN+rVV10", "starting_structure": "a calculated one from the Materials Project"}, "values": {"sites": {"Sb": {"Vzz_1e21_V_per_m2": 7.62, "asymmetry": 0.85, "isotope": "121Sb", "quadrupole_coupling_size_MHz": 100.0, "highest_NQR_line_MHz": 27.1}, "I1": {"Vzz_1e21_V_per_m2": 156, "asymmetry": 0.09, "isotope": "127I", "quadrupole_coupling_size_MHz": 2599, "highest_NQR_line_MHz": 778}, "I2": {"Vzz_1e21_V_per_m2": 122, "asymmetry": 0.89, "isotope": "127I", "quadrupole_coupling_size_MHz": 2035, "highest_NQR_line_MHz": 548}, "Br": {"Vzz_1e21_V_per_m2": 86.0, "asymmetry": 0.06, "isotope": "79Br", "quadrupole_coupling_size_MHz": 642, "highest_NQR_line_MHz": 321}, "Cl1": {"Vzz_1e21_V_per_m2": 27.0, "asymmetry": 0.03, "Vzz_axis": "towards a neighbouring Sb", "isotope": "35Cl", "quadrupole_coupling_size_MHz": 53.4, "highest_NQR_line_MHz": 26.7}, "Cl2": {"Vzz_1e21_V_per_m2": 20.2, "asymmetry": 0.56, "Vzz_axis": "towards a neighbouring Sb", "isotope": "35Cl", "quadrupole_coupling_size_MHz": 39.8, "highest_NQR_line_MHz": 20.9}, "Cl3": {"Vzz_1e21_V_per_m2": 24.7, "asymmetry": 0.05, "Vzz_axis": "towards a neighbouring Sb", "isotope": "35Cl", "quadrupole_coupling_size_MHz": 48.8, "highest_NQR_line_MHz": 24.4}}}, "ground_state": {"method": "r²SCAN+rVV10", "program": "dft", "energy_above_hull_meV_per_atom": 0, "magnetic_order": "none"}, "notes_on_the_results": {"notes": ["By Löwdin's projections, Cl1's p orbital along the axis of Vzz holds 1.48 electrons, and the two across it 1.95 each on average; Cl2's p orbital along the axis of Vzz holds 1.56 electrons, and the two across it 1.90 each on average; Cl3's p orbital along the axis of Vzz holds 1.52 electrons, and the two across it 1.94 each on average. These counts move charge from anions to cations, so they compare only between sites with like neighbours, and to about 0.03 electron. In our tests such counts followed large changes of a gradient, but not always those of about 10%.", "Where the asymmetry is near 1, Vzz's sign and axis say little.", "The remaining notes are on the crystal's structure and ground state.", "In our tests on crystals of molecules, so narrow a gap in r²SCAN+rVV10 was typically 25 to 40% narrower than HSE06's, which may itself be too narrow."]}, "run_times": {"this_property": ["r²SCAN+rVV10 single point with electric field gradients (12 atoms, 120 k-points): 11 s on 16 vCPUs (AMD EPYC).", "r²SCAN+rVV10 single point (12 atoms, 120 k-points): 16 s on 16 vCPUs (AMD EPYC).", "Together these used 7.2 vCPU-minutes."]}}